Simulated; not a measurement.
{"formula": "Eu2GeOsO8", "space_group": "C2", "property": "band gap", "method": {"name": "HSE06, without phonons or spin–orbit coupling", "program": "dft", "known_error": "In our one test on a magnet of a 4d or 5d metal HSE06's gap was about 2 eV wider than the measured one, and in 44 magnetic insulators of 3d metals it missed by 0.7 eV on average."}, "notes": ["The least direct gap is taken within one spin.", "HSE06 with spin–orbit coupling isn't set up here for magnets.", "Spin–orbit coupling, which is left out, splits a partly filled f shell, and may change this gap markedly.", "Coordinates of k are in the reciprocal axes of the conventional cell.", "The remaining notes are on the crystal's structure and ground state.", "r²SCAN can make the volume of a compound of divalent Eu 5% too small. It also binds trivalent Eu too weakly, by about 0.6 eV for each Eu atom beyond its usual error, in our test against measurement.", "r²SCAN can give a metal moments that are too large, or that the real one lacks, and can choose the wrong order."], "caution": "Some of these results are doubtful; see the notes after them.", "structure": {"cell": {"a": 7.064, "b": 11.393, "c": 4.95, "beta": 130.15}, "sites": [["Eu", "2a", 0, 0, 0], ["Eu", "2b", 0, 0.2722, 0.5], ["Ge", "2a", 0, 0.5166, 0], ["Os", "2b", 0, 0.7221, 0.5], ["O", "4c", 0.1308, 0.8308, 0.3953], ["O", "4c", 0.1576, 0.4302, 0.9105], ["O", "4c", 0.1985, 0.6023, 0.3983], ["O", "4c", 0.2304, 0.1781, 0.064]], "relaxed_in": "r²SCAN", "starting_structure": "a guess, made by putting other elements into another crystal's structure, and relaxing or resizing it with learned potentials"}, "values": {"band_gap_eV": 0.82, "gap_type": "indirect", "valence_top_at": "zone-boundary point k = (1, 0, −0.5)", "conduction_bottom_at": "zone-boundary point k = (0.5, 0.5, 0)", "least_direct_gap_eV": 0.96, "least_direct_gap_at": "zone-boundary point k = (0.5, 0.5, 0)", "band_gap_with_spin_orbit_eV": null}, "ground_state": {"method": "r²SCAN", "program": "dft", "energy_above_hull_meV_per_atom": 0, "band_gap_eV": 0.0, "magnetic_order": "ferromagnetic", "kind_of_order_is_decided_in_this_method": false}, "notes_on_the_results": {"notes": ["Both edges belong to the majority spin.", "HSE06 can hold up moments and open a false gap in a compound of a 4d or 5d metal that is really a metal, as many ruthenates and molybdates are.", "The structure was relaxed as a metal's, since r²SCAN leaves it no gap.", "The remaining notes are on the crystal's structure and ground state.", "Its Eu has a moment of about 6 μB, which marks it as trivalent, or nearly so. The real trivalent ion has no moment in its ground state, since its orbital moment, which is left out here, cancels its spin. r²SCAN also puts its one empty majority-spin 4f level at or just above the Fermi level, which closes any real gap or makes it far too narrow.", "The magnetic order is undecided, since an order that lay near or below parallel spins in rougher runs has no final run on this structure.", "A distortion to a lower symmetry strains the crystal by up to 0.2% and shifts atoms by up to 0.01 Å, which is averaged out in the structure that is given.", "r²SCAN puts europium's filled 4f states too high, which often closes a gap, and then makes its magnetic order unreliable. In that functional the crystal's electrons nearly fill whole bands, so the real one may well be a semiconductor.", "The ground state leaves out spin–orbit coupling, which is strong on Os, and can change or remove the moments, and with them the order and any gap.", "A further run with spin–orbit coupling ended with markedly other moments than the ground state's, which may or may not be the coupling's doing."]}, "run_times": {"this_property": ["HSE06 single point with band energies, 3 runs (12 atoms, 112 k-points, spin-polarised): from 2.2 min to 6.0 min (both of those: bands at 11 k-points) on 16 vCPUs, summing to 11 min.", "PBEsol+U single point, 5 runs (12 atoms, 3×3×3 k-mesh, spin-polarised): 12 to 23 s each on 4 vCPUs (Intel Xeon), summing to 86 s.", "PBEsol+U search for the lowest filling of the orbitals (12 atoms, 3×3×3 k-mesh, spin-polarised, light settings): 4.5 min on 4 vCPUs (Intel Xeon).", "Together these used 3.4 vCPU-hours."]}}